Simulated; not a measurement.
{"formula": "CuTa2O6", "space_group": "C2/m", "property": "electric field gradients and quadrupole couplings", "method": {"name": "r²SCAN+U (U = 3 eV on Cu)", "program": "dft", "known_error": "In our tests on 74 crystals, none a known magnet or with a U, 83 quadrupole couplings lay typically 10% from the measured ones, but small ones can be far off, and in four salts with nearly degenerate d orbitals Fe's Mössbauer splittings were mostly 1.6 to 3 times too large."}, "notes": ["The gradients are for atoms at rest. Vzz is the tensor's principal value of largest size. A coupling is the size of eQVzz/h, for the isotope's tabulated quadrupole moment Q (Stone, IAEA, INDC(NDS)-0833, 2021). A site's number counts its element's sites in the structure's order.", "Spin–orbit coupling is left out, which can move the gradients at and beside Ta. In our tests it moved some heavy elements' by next to nothing, and Bi's in Bi₂Se₃ by over half.", "The gradients are those of the magnetic state, whose order, uneven filling of the orbitals or slight distortion can give a site a gradient or an asymmetry that the structure's symmetry forbids. Where it makes a site's atoms differ, the largest is given. An NQR line leaves out the hyperfine field of that order, which would split it.", "The remaining notes are on the crystal's structure and ground state.", "In our tests on ten oxides and oxychlorides of divalent Cu, the gap in r²SCAN with a U missed measured ones by 0.4 eV on average, and was from 1.0 too narrow to 0.4 too wide.", "r²SCAN+U can choose the wrong magnetic order, or give one to a crystal that really has none."], "caution": "Some of these results are doubtful; see the notes after them.", "structure": {"cell": {"a": 9.785, "b": 3.786, "c": 6.4, "beta": 113.83}, "sites": [["Cu", "2a", 0, 0, 0], ["Ta", "4i", 0.1832, 0, 0.6492], ["O", "4i", 0.011, 0, 0.7107], ["O", "4i", 0.3035, 0, 0.4296], ["O", "4i", 0.345, 0, 0.9154]], "relaxed_in": "r²SCAN+U (U = 3 eV on Cu)", "starting_structure": "a calculated one from the Open Quantum Materials Database"}, "values": {"sites": {"Cu": {"Vzz_1e21_V_per_m2": 16.9, "asymmetry": 0.5, "Vzz_axis": "along c (towards a neighbouring O)", "isotope": "63Cu", "quadrupole_coupling_size_MHz": 89.7, "highest_NQR_line_MHz": 46.7}, "Ta": {"Vzz_1e21_V_per_m2": -18.1, "asymmetry": 0.87, "isotope": "181Ta", "quadrupole_coupling_size_MHz": 1389, "highest_NQR_line_MHz": 273}, "O1": {"Vzz_1e21_V_per_m2": 4.08, "asymmetry": 0.17, "isotope": "17O", "quadrupole_coupling_size_MHz": 2.52, "highest_NQR_line_MHz": 0.753}, "O2": {"Vzz_1e21_V_per_m2": -4.45, "asymmetry": 0.57, "isotope": "17O", "quadrupole_coupling_size_MHz": 2.75, "highest_NQR_line_MHz": 0.782}, "O3": {"Vzz_1e21_V_per_m2": -3.74, "asymmetry": 0.88, "isotope": "17O", "quadrupole_coupling_size_MHz": 2.32, "highest_NQR_line_MHz": 0.625}}}, "ground_state": {"method": "r²SCAN+U", "program": "dft", "energy_above_hull_meV_per_atom": 79, "magnetic_order": "antiferromagnetic"}, "notes_on_the_results": {"notes": ["By Löwdin's projections, Cu's d orbitals hold 9.21 electrons, and dxy + dx²−y² − (dxz + dyz)/2 − dz² is +0.71, with z along the axis of Vzz. These counts move charge from anions to cations, so they compare only between sites with like neighbours, and to about 0.03 electron. A positive imbalance makes Vzz more positive, but uneven p orbitals, which aren't counted, often outweigh it.", "Where the asymmetry is near 1, Vzz's sign and axis say little.", "The remaining notes are on the crystal's structure and ground state.", "The crystal lies 79 meV per atom above another structure of this formula, one from OQMD in space group Pmmm.", "The electrons with a U may settle in several states, and this is the lowest that a search found in this cell."]}, "run_times": {"this_property": ["r²SCAN+U single point with electric field gradients (18 atoms, 200 k-points, spin-polarised): 21 s on 16 vCPUs (AMD EPYC).", "r²SCAN+U single point (18 atoms, 200 k-points, spin-polarised): 21 s on 16 vCPUs (AMD EPYC).", "Together these used 11 vCPU-minutes."]}}